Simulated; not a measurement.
{"property": "capture of carriers at a defect's level", "host": "rutile TiO₂", "formula": "TiO2", "space_group": "P4_2/mnm", "defect": "Ru on a site of Ti", "symbol": "Ru_Ti", "level": "(+3/+2)", "series": ["Capture at the levels of Ru_Ti in rutile TiO₂", "Capture at the (+3/+2) level of Ru_Ti in rutile TiO₂, alone and with a neighbouring defect", "Capture at the (+3/+2) level of defects on a site of Ti in rutile TiO₂", "Capture at the (+3/+2) level of Ru on a cation's site, in several hosts"], "method": "Every value is calculated by DFT, and not measured, in our plane-wave PAW DFT code. Each is under its method's name: the screened hybrid HSE06; DD-r²SCAN, which is r²SCAN with a share of 1/ε∞ = 0.143 of unscreened exact exchange; the middle-range hybrid HISS; or plain r²SCAN, whose gap is too narrow. The cell has 144 sites, on r²SCAN's lattice, with one mean-value k-point and smooth cutoffs centred on 510 eV (HSE06 and HISS) and 540 eV (DD-r²SCAN and r²SCAN). Each charge's start came from a search of many sites, shapes and spins in r²SCAN and HSE06. HSE06 relaxed those starts. To find two states that a downhill path joins, one charge's structure is then given the other charge and relaxed. Each method relaxed both states at those spins, and followed each along the line through the minima, with closed shells kept unpolarised. Lower electronic states were searched for at both minima's structures, and not at the other points. The points take a looser SCF tolerance than the default, which moved a test's energy by under 0.2 meV. Where the carrier leaves its orbital on the defect, the difference of the two curves is extended as a straight line. Levels have Kumagai and Oba's correction (Phys. Rev. B 89, 195205), and count from that method's own band edges. The ions beyond the cell are added, as a second vibration that a point charge displaces, to the relaxation energies, Huang–Rhys factors, light, barriers and cross-sections. Cross-sections follow Alkauskas, Yan and Van de Walle (Phys. Rev. B 90, 075202), on each method's anharmonic curves. All take HSE06's electron–phonon coupling with the bands within 26 meV of the edge, uncorrected for the cell's charge, and a point charge's Sommerfeld factor at HSE06's harmonic mean mass. That analysis is by our own code. There is no spin–orbit coupling, dispersion term, vibrational entropy or narrowing of the gap by vibrations.", "lab_check": {"result": "This kind missed most of the marks that were set before it was compared with measurements. Only its levels passed. The figures are HSE06's, mostly for Si, Ge and GaN, and no gate oxide or silicon nitride was checked.", "levels": "Passed in HSE06 and DD-r²SCAN, and missed in the other two. 55 of 57 were found, and missed by 0.13 eV on average (10% of the gap), and by up to 0.67. DD-r²SCAN's missed by 0.13, HISS's by 0.18 and r²SCAN's by 0.28. Differences within a host missed by 0.14 eV, which is 90% of their mean size, though those over 0.2 eV had the right sign in 93% of pairs. The only three in oxides (Ga₂O₃ and ZnO) were all about 0.4 eV too shallow (34 to 71% of their depth). HSE06's gaps of GaN and AlN are 8% too narrow, and the other hybrids' 5 to 16% too wide. Oxides' gaps may be further off.", "relaxation_energies": "Missed. 20 were too large by 0.17 eV on average (53% of the measured mean), as an offset and not a factor, and the other hybrids' were larger still. In GaN about 0.07 eV of that comes from how the measured ones are defined. Changes within a host were good to 28%, and those over 0.1 eV had the right sign in 96% of pairs. Ten phonon energies were 37% too low, largely as they leave out the ions beyond the cell.", "light": "Missed. All 16 energies were too low, by 0.45 eV on average (17%; DD-r²SCAN's missed by 12% and HISS's by 11%) and by up to 1.3 in ZnO, though changes over 0.2 eV within a host all had the right sign. Ten widths in GaN were within 11% on average, but their order was unreliable.", "cross_sections": "Missed badly. 30 of 44 got a value. The 16 that release under three times their relaxation energy were off by a median factor of 10, and by up to 10⁵. The other 14 were off by a median factor of about 6,000, and by up to 10¹⁰ or more, nearly all too low, as were all 7 at attractive centres.", "barriers": "Missed. The cross-sections' own had a value for only 11, which missed by 0.02 eV on average, or as much as their size. Of the 16 classical barriers on the curves, 8 were under 0.1 eV, and the rest were 0.12 to 2.3 eV. So a high barrier or a small cross-section here doesn't show that the real capture is slow."}, "known_error": "A random sample, of 69 levels of 25 defects, was repeated in HSE06 in a cell about twice as large, at one k-point. In gaps over 2 eV the levels moved by 0.3% of the gap on average, the relaxation energies by 1.5% of their mean and the barriers by 5% of theirs. In narrower gaps those were 1.3%, 7% and 27%, the last mostly in a few cases. Cross-sections typically moved under twofold, but at worst by over 10⁵ (in Ge). By the later, fuller set of those repeats, about one in nine distances between the minima, and one in seven Huang–Rhys factors, moved by 10% or more. Searching 26 crossings in all coordinates changed their barriers by about 20% of their mean, and lowered 5 by over 0.1 eV. In a small cell, VASP's HSE06 repeated 172 sums of the two relaxation energies to 0.3% of their mean in the wider gaps, and to 0.5% in the narrower. In one more it ended in another electronic state, and was 55% higher. A barrier that rests on an extended curve is rough. Searching 47 defects again, with three times the random moves, found a state that was over 0.1 eV lower at 5 of their 154 stable charges (3%), all in oxides.", "definitions": "Q is the mass-weighted distance along the straight line from the higher charge's minimum (x = 0) to the lower's (x = 1). A charge's relaxation energy is its energy at the other's structure above its own minimum. Its phonon energy is from the cell's curvature along Q about that minimum, and its Huang–Rhys factor counts the phonons in its relaxation. A barrier on the curves is the least classical energy at which the two states meet, with the carrier at its band's edge. Tunnelling or a crossing off the line can make a real activation energy far lower, and a repulsive centre's field adds to it. Marcus's is (released − λ)²/4λ, for the mean relaxation energy λ, where the two are within twofold. A capture is inverted if it releases more than the final charge's relaxation energy. Light's energies are vertical ones, between the level and that band's edge. They're given where they lie in the gap and both charges keep the carrier on the defect, and don't show that it glows. A width is at half height, for a Gaussian. It takes one vibration along the line for all those in the cell, and so is narrower than they would give wherever soft and stiff ones both take part. A cross-section is for direct capture by many phonons alone, into one final structure, and is the coefficient over √(3kT/m), with the density-of-states mass. It leaves out capture through excited or hydrogen-like states, other vibrations, Auger capture and light, so a real one can be far larger. The carrier is taken to be in its band, though many oxides trap holes by themselves. A host's atom between the sites, with an empty site beside it, has sometimes just swung aside by about 1 Å, with its bonds whole. A small v is a vacancy.", "notes_with_values_in_HSE06_unless_they_name_another_method": ["This host has a very soft polar vibration, so its values depend more than most on the cell and the lattice.", "In this host HSE06 traps a hole with no defect, about 0.23 eV from its band's edge, and an electron about 0.21 eV from its own. So a defect binds one only by as much as its level is deeper than that.", "Some of these results are doubtful; see the notes after them."], "band_gap_eV": {"HSE06": 3.42, "DD-r²SCAN": 3.47, "HISS": 4.16, "r²SCAN": 2.22}, "level_above_valence_band_eV": {"HSE06": 0.41, "DD-r²SCAN": 0.42, "HISS": 0.41, "r²SCAN": 0.07}, "distance_between_the_minima_u½Å": {"HSE06": 2.0, "DD-r²SCAN": 1.88, "HISS": 2.77, "r²SCAN": 2.16}, "longest_move_of_an_atom_Å": {"HSE06": 0.11, "DD-r²SCAN": 0.1, "HISS": 0.12, "r²SCAN": 0.1}, "part_of_each_relaxation_energy_from_ions_beyond_the_cell_eV": 0.26, "states": [{"charge": 3, "net_spin_μB": 1, "structure_in_HSE06": "One Ru lies on a 6-fold site of Ti, with 6 O at 1.74 to 2.14 Å.", "relaxation_is_a_rough_one_from_an_extended_curve_in": "HSE06, DD-r²SCAN and r²SCAN", "relaxation_energy_eV": {"HSE06": 0.74, "DD-r²SCAN": 0.67, "HISS": 0.75, "r²SCAN": 0.52}, "phonon_energy_meV": {"HSE06": 33, "DD-r²SCAN": 33, "HISS": 26, "r²SCAN": 23}, "Huang_Rhys_factor": {"HSE06": 17.0, "DD-r²SCAN": 15.0, "HISS": 22.0, "r²SCAN": 14.0}}, {"charge": 2, "net_spin_μB": 2, "structure_in_HSE06": "One Ru lies on a 6-fold site of Ti, with 6 O at 1.81 to 2.08 Å.", "relaxation_energy_eV": {"HSE06": 0.82, "DD-r²SCAN": 0.77, "HISS": 0.96, "r²SCAN": 0.58}, "phonon_energy_meV": {"HSE06": 36, "DD-r²SCAN": 36, "HISS": 28, "r²SCAN": 24}, "Huang_Rhys_factor": {"HSE06": 19.0, "DD-r²SCAN": 17.0, "HISS": 28.0, "r²SCAN": 16.0}}], "electron_capture": {"reaction": "Ru_Ti(+3) + e⁻ → Ru_Ti(+2)", "centre": "attractive", "energy_released_eV": {"HSE06": 3.01, "DD-r²SCAN": 3.05, "HISS": 3.75, "r²SCAN": 2.14}, "barrier_rests_on_an_extended_curve_in": "HSE06, DD-r²SCAN, HISS and r²SCAN", "Marcus's_barrier_eV": {"HSE06": 1.58, "DD-r²SCAN": 1.9, "HISS": 2.44, "r²SCAN": 1.16}, "emitted_light_eV": {"HSE06": 2.18, "DD-r²SCAN": 2.28, "HISS": 2.78, "r²SCAN": 1.56}, "its_width_at_0_K_eV": {"HSE06": 0.46, "DD-r²SCAN": 0.46, "r²SCAN": 0.42}, "doubts_on_the_cross_section": "In HSE06 the capture releases over three times its relaxation energy, where one vibration gives far too little, and other routes usually take over. The coupling along the line is very weak, as it is where symmetry forbids it, so other vibrations, or a band just past the edge, may carry the capture. An attractive centre often captures much faster through its hydrogen-like states.", "direct_multiphonon_cross_section_at_300_K_cm²": {"HSE06": "under 1e-24", "DD-r²SCAN": "under 1e-24", "HISS": "under 1e-24", "r²SCAN": "under 1e-24"}, "in_HSE06": {"coupling_eV_per_u½Å": 0.0, "coupling_taken_at": "Ru_Ti(+3)", "Sommerfeld_factor_at_300_K": 1.5}}, "hole_capture": {"reaction": "Ru_Ti(+2) + h⁺ → Ru_Ti(+3)", "centre": "repulsive", "energy_released_eV": {"HSE06": 0.41, "DD-r²SCAN": 0.42, "HISS": 0.41, "r²SCAN": 0.07}, "barrier_rests_on_an_extended_curve_in": "HSE06, DD-r²SCAN and r²SCAN", "barrier_on_the_curves_eV": {"HSE06": 0.04, "DD-r²SCAN": 0.03, "HISS": 0.05}, "Marcus's_barrier_eV": {"HSE06": 0.04, "DD-r²SCAN": 0.03, "HISS": 0.06, "r²SCAN": 0.1}, "absorbed_light_that_frees_the_carrier_eV": {"HSE06": 1.24, "DD-r²SCAN": 1.19, "HISS": 1.37, "r²SCAN": 0.65}, "direct_multiphonon_cross_section_at_300_K_cm²": {"HSE06": 1.1e-16, "DD-r²SCAN": 1.8e-16, "HISS": 1.8e-16, "r²SCAN": 1.2e-17}, "its_range_among_the_hybrids_in_decades": 0.2, "in_HSE06": {"coupling_eV_per_u½Å": 0.007, "coupling_taken_at": "Ru_Ti(+3)", "Sommerfeld_factor_at_300_K": 0.63, "coefficient_at_300_K_cm³_per_s": 7.7e-10, "cross_section_cm²": {"150 K": 1.1e-16, "450 K": 1e-16}, "its_activation_energy_near_300_K_eV": 0.0}}, "agreement_between_methods": {"the_level_lies": {"in the gap's lower half": "HSE06, DD-r²SCAN, HISS and r²SCAN"}, "the_lower_barrier_on_the_curves_is": {"the hole's": "HSE06, DD-r²SCAN, HISS and r²SCAN"}, "the_electron's_capture_is": {"inverted": "HSE06, DD-r²SCAN, HISS and r²SCAN"}, "the_hole's_capture_is": {"not inverted": "HSE06, DD-r²SCAN, HISS and r²SCAN"}, "range_of_λ_among_the_hybrids_as_percent_of_its_mean": 18}, "atoms_in_HSE06": {"orbital_that_takes_the_carrier": "By Löwdin's projections at x = 0.5 and one k-point, which can make like atoms differ, it has 35% on Ru1 (mostly d), 18% on O3 (mostly p), 18% on O4 (mostly p) and 10% on O1 (mostly p), and 2% on the half of the atoms that is furthest from the defect.", "bonds_and_near_distances_that_change_most_Å_from_+3_to_+2": ["Ti2–O3 2.114 → 1.977", "Ti1–O4 2.113 → 1.977", "Ti3–O4 2.144 → 2.038", "Ti4–O3 2.145 → 2.040", "O4–Ru1 1.840 → 1.935", "O3–Ru1 1.840 → 1.934"], "columns": "atom | place at x = 0, in Å from the defect's middle | move to x = 1, in Å | moments at x = 0 and 1, in μB | Bader charges likewise", "nearest_atoms": ["Ru1 | 0.00 0.00 0.00 | 0.04 -0.04 0.00 | 0.72 1.35 | 2.49 2.39", "O1 | -1.23 1.23 0.00 | 0.00 0.00 0.00 | 0.01 0.14 | -0.88 -0.99", "O2 | -0.73 -1.00 -1.36 | 0.02 -0.01 0.00 | 0.05 0.04 | -0.98 -1.00", "O3 | -0.73 -1.00 1.36 | -0.06 0.00 0.10 | 0.05 0.15 | -0.98 -1.11", "O4 | 1.00 0.73 -1.36 | 0.00 0.06 -0.10 | 0.05 0.15 | -0.98 -1.11", "O5 | 1.00 0.73 1.36 | 0.01 -0.02 0.00 | 0.05 0.04 | -0.99 -1.01", "Ti1 | 0.12 -0.11 -3.08 | 0.05 0.06 0.05 | 0.02 0.01 | 2.44 2.45", "Ti2 | 0.11 -0.12 3.08 | -0.06 -0.05 -0.05 | 0.02 0.01 | 2.44 2.45", "Ti3 | 2.54 2.22 -1.47 | -0.06 -0.03 0.00 | 0.00 0.01 | 2.46 2.46", "Ti4 | -2.22 -2.54 1.47 | 0.03 0.06 0.00 | 0.00 0.01 | 2.46 2.46"]}, "curves_in_HSE06": {"columns": "x | Q in u½Å | the cell's energy in eV above its own minimum, of Ru_Ti(+3) | of Ru_Ti(+2). Brackets mark a point that the curve leaves out, as one charge's electrons are changing their state there or before it, and a dash one that wasn't obtained.", "points": ["-2.01 | -4.01 | 2.621 | –", "-1.52 | -3.03 | 1.420 | –", "-1.03 | -2.05 | 0.619 | –", "-0.52 | -1.05 | 0.154 | (1.123)", "0.00 | 0.00 | 0.000 | 0.566", "0.25 | 0.50 | 0.032 | 0.335", "0.50 | 1.00 | 0.125 | 0.151", "0.75 | 1.50 | 0.274 | 0.038", "1.00 | 2.00 | (0.409) | 0.000", "1.48 | 2.96 | (0.535) | 0.142", "1.99 | 3.97 | (0.979) | 0.610", "2.48 | 4.96 | (1.763) | 1.421", "2.97 | 5.93 | (2.943) | 2.629"]}, "host_crystal": {"primitive_cell_Å": ["0.0000 0.0000 2.9532", "4.5962 0.0000 0.0000", "0.0000 4.5962 0.0000"], "supercell_matrix": [[3, 0, 2], [-3, 2, 0], [-3, 0, 2]], "nearest_image_Å": 12.8, "means_over_directions_in_r²SCAN": {"optical_permittivity": 7.0, "static_permittivity": 562.0, "mean_longitudinal_optical_phonon_meV": 95}, "masses_of_one_band_and_valley_in_HSE06": {"electron": {"density_of_states": 0.89, "harmonic_mean": 0.84}, "hole": {"density_of_states": 2.6, "harmonic_mean": 2.6}}}, "notes_on_the_results": {"notes_with_values_in_HSE06_unless_they_name_another_method": ["In HISS the carrier changes its orbital on the defect between the minima. The curves keep to one orbital, so barriers beyond that change are less sure.", "With no defect, this host traps two holes in HSE06 as an O–O bond, and this level is little deeper than that, if at all. "]}, "run_times": ["HSE06 relaxation and search for lower electronic states in our DFT code, 3 runs (144 atoms): 36 to 63 s each on one H100.", "HSE06 in our DFT code: both charges' relaxations, the points of both curves, and the searches for lower electronic states (144 atoms): 252 s on one H100.", "HSE06 relaxation of the perfect supercell, and band edges in the primitive cell, in our DFT code (144 atoms): 18 s on one H200.", "HSE06 electron–phonon couplings with the band edges in our DFT code (144 atoms): 91 s on one H100.", "DD-r²SCAN in our DFT code: both charges' relaxations, the points of both curves, and the searches for lower electronic states (144 atoms): 257 s on one H100.", "DD-r²SCAN relaxation of the perfect supercell, and band edges in the primitive cell, in our DFT code (144 atoms): 30 s on one H200.", "HISS in our DFT code: both charges' relaxations, the points of both curves, and the searches for lower electronic states (144 atoms): 417 s on one H100.", "HISS relaxation of the perfect supercell, and band edges in the primitive cell, in our DFT code (144 atoms): 29 s on one H100.", "r²SCAN in our DFT code: both charges' relaxations, the points of both curves, and the searches for lower electronic states (144 atoms): 1,120 s on 32 vCPUs (AMD EPYC 9755).", "r²SCAN relaxation of the perfect supercell, and band edges in the primitive cell, in our DFT code (144 atoms): 14 s on 32 vCPUs (AMD EPYC)."]}